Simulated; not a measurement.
{"formula": "K2TiSi6O15", "space_group": "P-1", "property": "electric field gradients and quadrupole couplings", "method": {"name": "r²SCAN", "program": "dft", "known_error": "In our tests on 74 crystals, 83 quadrupole couplings of various elements lay typically 10% from the measured ones, and within 25% four times in five, though small ones can be far off."}, "notes": ["The gradients are for atoms at rest. Vzz is the tensor's principal value of largest size. A coupling is the size of eQVzz/h, for the isotope's tabulated quadrupole moment Q (Stone, IAEA, INDC(NDS)-0833, 2021). A site's number counts its element's sites in the structure's order.", "The remaining notes are on the crystal's structure and ground state.", "In a wide-gap oxide of Ti, V, Nb, Ta, Mo or W, the gap in r²SCAN is typically 0 to 15% below the measured edge of absorption, by our tests."], "caution": "Some of these results are doubtful; see the notes after them.", "structure": {"cell": {"a": 6.917, "b": 7.28, "c": 7.494, "alpha": 99.28, "beta": 105.72, "gamma": 112.92}, "sites": [["K", "2i", 0.288, 0.7152, 0.8166], ["Ti", "1a", 0, 0, 0], ["Si", "2i", 0.1482, 0.8334, 0.3711], ["Si", "2i", 0.3049, 0.1899, 0.7444], ["Si", "2i", 0.3128, 0.495, 0.3124], ["O", "1h", 0.5, 0.5, 0.5], ["O", "2i", 0.116, 0.2613, 0.6453], ["O", "2i", 0.1152, 0.2685, 0.1906], ["O", "2i", 0.1724, 0.9116, 0.1888], ["O", "2i", 0.2053, 0.6394, 0.3917], ["O", "2i", 0.2644, 0.105, 0.9211], ["O", "2i", 0.3036, 0.0124, 0.5803], ["O", "2i", 0.448, 0.6067, 0.1798]], "relaxed_in": "r²SCAN", "starting_structure": "a measured one from the Crystallography Open Database"}, "values": {"sites": {"K": {"Vzz_1e21_V_per_m2": -1.06, "asymmetry": 0.99, "isotope": "39K", "quadrupole_coupling_size_MHz": 1.55, "highest_NQR_line_MHz": 0.891}, "Ti": {"Vzz_1e21_V_per_m2": 2.05, "asymmetry": 0.44, "Vzz_axis": "towards a neighbouring O", "isotope": "49Ti", "quadrupole_coupling_size_MHz": 12.2, "highest_NQR_line_MHz": 2.57}, "Si1": {"Vzz_1e21_V_per_m2": -2.86, "asymmetry": 0.28}, "Si2": {"Vzz_1e21_V_per_m2": -2.16, "asymmetry": 0.21}, "Si3": {"Vzz_1e21_V_per_m2": -2.96, "asymmetry": 0.19}, "O1": {"Vzz_1e21_V_per_m2": 9.82, "asymmetry": 0.09, "isotope": "17O", "quadrupole_coupling_size_MHz": 6.08, "highest_NQR_line_MHz": 1.82}, "O2": {"Vzz_1e21_V_per_m2": 7.24, "asymmetry": 0.46, "isotope": "17O", "quadrupole_coupling_size_MHz": 4.48, "highest_NQR_line_MHz": 1.29}, "O3": {"Vzz_1e21_V_per_m2": 5.89, "asymmetry": 0.16, "isotope": "17O", "quadrupole_coupling_size_MHz": 3.65, "highest_NQR_line_MHz": 1.09}, "O4": {"Vzz_1e21_V_per_m2": 5.42, "asymmetry": 0.41, "isotope": "17O", "quadrupole_coupling_size_MHz": 3.36, "highest_NQR_line_MHz": 0.976}, "O5": {"Vzz_1e21_V_per_m2": 8.57, "asymmetry": 0.27, "isotope": "17O", "quadrupole_coupling_size_MHz": 5.31, "highest_NQR_line_MHz": 1.57}, "O6": {"Vzz_1e21_V_per_m2": 5.16, "asymmetry": 0.47, "isotope": "17O", "quadrupole_coupling_size_MHz": 3.2, "highest_NQR_line_MHz": 0.922}, "O7": {"Vzz_1e21_V_per_m2": 8.66, "asymmetry": 0.17, "isotope": "17O", "quadrupole_coupling_size_MHz": 5.36, "highest_NQR_line_MHz": 1.6}, "O8": {"Vzz_1e21_V_per_m2": 7.73, "asymmetry": 0.41, "isotope": "17O", "quadrupole_coupling_size_MHz": 4.78, "highest_NQR_line_MHz": 1.39}}}, "ground_state": {"method": "r²SCAN", "program": "dft", "energy_above_hull_meV_per_atom": 0, "magnetic_order": "none"}, "notes_on_the_results": {"notes": ["Where the asymmetry is near 1, Vzz's sign and axis say little."]}, "run_times": {"this_property": ["r²SCAN single point with electric field gradients (24 atoms, 150 k-points): 14 s on 16 vCPUs (AMD EPYC)."]}}